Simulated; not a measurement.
{"formula": "Nb7Se12", "space_group": "C2/m", "property": "relaxed structure and formation energy", "method": {"name": "r²SCAN+rVV10", "program": "dft", "known_error": "On layered crystals in our tests, it missed measured formation enthalpies by 0.08 eV per atom and volumes by 1.9% on average. Its competing phases and elements may have used any of our builds. Put on one zero, their energies agreed within 0.13 meV per atom in nine of ten, but about one magnetic run in fifty ended in another state."}, "notes": ["A learned potential took the relaxation's first steps, and DFT finished it. No distortion of lower symmetry was looked for, except any that an order of spins or orbitals brings, so the crystal may be unstable against one.", "The hull is built from a list of measured and predicted phases of these elements, in the same method. Most of those were relaxed by a learned potential and then loosely by DFT, which in a few left the potential's cell as it was.", "In our tests the cohesive energies of 22 transition metals missed by 0.4 eV per atom on average, and a compound carries its elements' errors in proportion.", "The states at the Fermi level are averaged over about 0.1 eV.", "A label such as Nb1 counts that element's sites, in the structure's order.", "The formation energy is relative to bcc Nb and trigonal Se.", "Our list of phases has no other structure of this formula, so none was compared.", "r²SCAN+rVV10 can give a metal moments that are too large, or that the real one lacks, and can choose the wrong order."], "caution": "Some of these results are doubtful; see the notes after them.", "values": {"formation_energy_eV_per_atom": -1.028, "energy_above_hull_meV_per_atom": 11, "cohesive_energy_eV_per_atom": 5.23, "band_gap_eV": 0.0, "states_at_fermi_level_per_eV_per_atom": 0.48, "unenhanced_sommerfeld_coefficient_mJ_per_K2_per_mol_of_atoms": 1.13, "density_g_per_cm3": 6.53, "volume_Å3_per_atom": 21.4, "magnetic_order": "antiferromagnetic", "kind_of_order_is_decided_in_this_method": false, "net_moment_μB_per_formula_unit": 0.0, "dimensions_of_bonding": 2, "is_polar": false, "nearest_neighbours_Å": {"Nb–Se": 2.59}, "neighbours": {"Nb1": "6 Se at 2.59 Å and 2 Nb at 3.29 Å [NbSe₆ octahedron, angles 85 to 95°]", "Nb2": "6 Se (3 at 2.60 and 3 at 2.63 Å) and 7 Nb (1 at 3.29 and 6 at 3.46 Å) [NbSe₆ trigonal prism]", "Nb3": "6 Se (3 at 2.60 and 3 at 2.61 Å) and 6 Nb at 3.46 Å [NbSe₆ trigonal prism]", "Se1 and Se4": "3 Nb at 2.60 Å", "Se2 and Se3": "4 Nb at 2.59 to 2.63 Å"}, "lowest_mixture_of_other_formulas": [{"formula": "Nb5Se8", "space_group": "P6_3/mmc", "share_of_atoms": 0.684, "formation_energy_eV_per_atom": -1.054, "structure_is_by_analogy": true}, {"formula": "NbSe2", "space_group": "P6_3/mmc", "share_of_atoms": 0.316, "formation_energy_eV_per_atom": -1.009, "structure_is_from": "the Materials Project"}], "energy_above_that_mixture_meV_per_atom": 11}, "structure": {"cell": {"a": 6, "b": 10.391, "c": 13.195, "beta": 98.68}, "sites": [["Nb", "2a", 0, 0, 0], ["Nb", "4i", 0.0837, 0, 0.252], ["Nb", "8j", 0.0841, 0.3334, 0.253], ["Se", "4i", 0.2062, 0, 0.6203], ["Se", "4i", 0.2975, 0, 0.8765], ["Se", "8j", 0.2104, 0.1692, 0.1235], ["Se", "8j", 0.2076, 0.3338, 0.6203]], "relaxed_in": "r²SCAN+rVV10", "before_relaxation": {"source": "a guess, made by putting other elements into another crystal's structure, and relaxing or resizing it with learned potentials", "space_group": "C2/m", "cell": {"a": 6.076, "b": 10.526, "c": 13.526, "beta": 98.63}, "sites": [["Nb", "2a", 0, 0, 0], ["Nb", "4i", 0.08, 0, 0.2401], ["Nb", "8j", 0.0807, 0.3333, 0.2428], ["Se", "4i", 0.2106, 0, 0.6351], ["Se", "4i", 0.3, 0, 0.8828], ["Se", "8j", 0.2083, 0.1696, 0.1172], ["Se", "8j", 0.2124, 0.3338, 0.6351]]}}, "notes_on_the_results": {"notes": ["Through its 6 Se, Nb1 shares faces with 2 Nb, and corners with 12 Nb (Nb–Se–Nb 134°). Through its 6 Se, Nb2 shares a face with 1 Nb, and edges with 6 Nb. Through its 6 Se, Nb3 shares edges with 6 Nb, and corners with 3 Nb (Nb–Se–Nb 134°).", "The strongest bonds, judged by their lengths, form layers, and the shortest contact between those is Se–Se at 3.72 Å.", "The magnetic order is undecided, since the lowest states are too close to rank with confidence."]}, "run_times": {"relaxation_and_ground_state": ["The learned potential PET-MAD, first guess at the structure, which DFT may not use (19 atoms): 12 s on 4 vCPUs (AMD EPYC).", "r²SCAN+rVV10 single point, 12 runs: from 11 s (19 atoms, 30 k-points, spin-polarised) to 2.2 min (76 atoms, 24 k-points, spin-polarised, light settings) on 16 vCPUs (AMD EPYC), summing to 9.0 min.", "r²SCAN+rVV10 relaxation, 4 runs (spin-polarised): from 68 s (19 atoms, 108 k-points, 7 steps) to 3.8 min (76 atoms, 30 k-points, 5 steps) on 16 vCPUs (AMD EPYC), summing to 8.9 min.", "r²SCAN+rVV10 relaxation (76 atoms, 64 k-points, spin-polarised, 4 steps): 5.8 min on 32 vCPUs (AMD EPYC).", "r²SCAN+rVV10 single point with band energies (38 atoms, 128 k-points, bands at 138 k-points, spin-polarised): 13 min on 16 vCPUs (Intel Xeon).", "Together these used 11 vCPU-hours."]}}